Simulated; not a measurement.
{"formula": "Cs2Tl2SnBr6", "space_group": "C2/m", "property": "Mössbauer parameters", "of": {"nucleus": "119Sn"}, "method": {"name": "r²SCAN+rVV10", "program": "dft", "known_error": "In our tests its isomer shifts missed 27 measured ones by 0.12 mm/s on average, and its splittings were typically a quarter off, and too large for tin(II)."}, "notes": ["The parameters are for atoms at rest. Velocities are for the γ ray of 23.87 keV. The splitting has the sign of eQVzz, for the excited level's tabulated quadrupole moment Q of −132 mb (Stone, IAEA, INDC(NDS)-0833, 2021).", "The isomer shift is against CaSnO₃ or SnO₂, from the density at the nucleus by a straight line that is fitted to the measured shifts of 27 sites. How well it ranks similar crystals hasn't been tested.", "Spin–orbit coupling is left out, which can move the gradients at and beside Tl and Sn. In our tests it moved some heavy elements' by next to nothing, and Bi's in Bi₂Se₃ by over half.", "The remaining notes are on the crystal's structure and ground state.", "Without spin–orbit coupling, the gap in r²SCAN+rVV10 of a halide of Tl or Pb is typically about 10% too narrow.", "With spin–orbit coupling a gap in r²SCAN+rVV10 is usually too narrow, so it needn't be nearer the real one than the gap without."], "structure": {"cell": {"a": 9.081, "b": 14.183, "c": 7.344, "beta": 112.31}, "sites": [["Cs", "4g", 0, 0.346, 0], ["Tl", "4h", 0, 0.1826, 0.5], ["Sn", "2a", 0, 0, 0], ["Br", "4i", 0.1845, 0, 0.7406], ["Br", "8j", 0.2248, 0.1476, 0.2472]], "relaxed_in": "r²SCAN+rVV10", "starting_structure": "a calculated one from the Alexandria database"}, "values": {"sites": {"Sn": {"isomer_shift_mm_per_s": 4.2, "quadrupole_splitting_mm_per_s": 0.05, "Vzz_1e21_V_per_m2": -0.64, "asymmetry": 0.02, "Vzz_axis": "at 21° to its shortest bond (to Br)"}}}, "ground_state": {"method": "r²SCAN+rVV10", "program": "dft", "energy_above_hull_meV_per_atom": 65, "magnetic_order": "none"}, "notes_on_the_results": {"notes": ["By Löwdin's projections, Sn's valence shell holds 1.95 s and 1.43 p electrons, of which the p orbital along the axis of Vzz holds 0.48 electrons, and the two across it 0.47 each on average. These counts move charge from anions to cations, so they compare only between sites with like neighbours, and to about 0.03 electron. In our tests an imbalance of under 0.2 electron followed the gradient poorly. In a few test crystals an s electron was worth about +3.6 mm/s of shift, and a p electron −0.4."]}, "run_times": {"this_property": ["r²SCAN+rVV10 single point with electric field gradients (11 atoms, 96 k-points): 5 s on 16 vCPUs (AMD EPYC).", "r²SCAN+rVV10 single point (11 atoms, 96 k-points): 20 s on 16 vCPUs (Intel Xeon).", "Together these used 6.7 vCPU-minutes."]}}